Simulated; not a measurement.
{"formula": "VO(S2O7)(SO4)", "space_group": "P-1", "property": "electric field gradients and quadrupole couplings", "method": {"name": "r²SCAN+rVV10", "program": "dft", "known_error": "In our tests on 74 crystals, none a known magnet or with a U, 83 quadrupole couplings lay typically 10% from the measured ones, but small ones can be far off, and in four salts with nearly degenerate d orbitals Fe's Mössbauer splittings were mostly 1.6 to 3 times too large."}, "notes": ["The gradients are for atoms at rest. Vzz is the tensor's principal value of largest size. A coupling is the size of eQVzz/h, for the isotope's tabulated quadrupole moment Q (Stone, IAEA, INDC(NDS)-0833, 2021). A site's number counts its element's sites in the structure's order.", "The gradients are those of the magnetic state, whose order, uneven filling of the orbitals or slight distortion can give a site a gradient or an asymmetry that the structure's symmetry forbids. Where it makes a site's atoms differ, the largest is given. An NQR line leaves out the hyperfine field of that order, which would split it.", "The remaining notes are on the crystal's structure and ground state.", "By the formula's charges, its anions' p bands have holes, which r²SCAN+rVV10 tends to spread too far. A real crystal would probably trap those, on single anions or between two, and so have a wider gap.", "r²SCAN+rVV10 can choose the wrong magnetic order, or give one to a crystal that really has none."], "caution": "Some of these results are doubtful; see the notes after them.", "structure": {"cell": {"a": 5.075, "b": 8.559, "c": 9.418, "alpha": 83.07, "beta": 82.68, "gamma": 87.74}, "sites": [["V", "2i", 0.2384, 0.2739, 0.194], ["S", "2i", 0.1492, 0.2106, 0.7387], ["S", "2i", 0.2258, 0.6936, 0.0361], ["S", "2i", 0.305, 0.7132, 0.6111], ["O", "2i", 0.1091, 0.2058, 0.5924], ["O", "2i", -0.017, 0.244, 0.051], ["O", "2i", 0.0465, 0.6439, 0.6956], ["O", "2i", 0.1687, 0.7737, 0.1797], ["O", "2i", 0.2308, 0.5258, 0.0691], ["O", "2i", 0.2345, 0.1002, 0.2612], ["O", "2i", 0.2779, 0.3447, 0.7747], ["O", "2i", 0.2962, 0.8817, 0.5995], ["O", "2i", 0.2525, 0.0645, 0.8092], ["O", "2i", 0.362, 0.6386, 0.483], ["O", "2i", 0.4839, 0.7595, 0.9755], ["O", "2i", 0.4948, 0.3526, 0.2824]], "relaxed_in": "r²SCAN+rVV10", "starting_structure": "a calculated one from the Alexandria database"}, "values": {"sites": {"V": {"Vzz_1e21_V_per_m2": -3.92, "asymmetry": 0.86, "Vzz_axis": "towards a neighbouring O", "isotope": "51V", "quadrupole_coupling_size_MHz": 4.92, "highest_NQR_line_MHz": 0.971}, "S1": {"Vzz_1e21_V_per_m2": 9.1, "asymmetry": 0.28, "isotope": "33S", "quadrupole_coupling_size_MHz": 15.3, "highest_NQR_line_MHz": 7.73}, "S2": {"Vzz_1e21_V_per_m2": 4.24, "asymmetry": 0.52, "isotope": "33S", "quadrupole_coupling_size_MHz": 7.11, "highest_NQR_line_MHz": 3.71}, "S3": {"Vzz_1e21_V_per_m2": -7.34, "asymmetry": 0.39, "isotope": "33S", "quadrupole_coupling_size_MHz": 12.3, "highest_NQR_line_MHz": 6.32}, "O1": {"Vzz_1e21_V_per_m2": 9.39, "asymmetry": 0.79, "isotope": "17O", "quadrupole_coupling_size_MHz": 5.81, "highest_NQR_line_MHz": 1.59}, "O2": {"Vzz_1e21_V_per_m2": 14.8, "asymmetry": 0.13, "isotope": "17O", "quadrupole_coupling_size_MHz": 9.17, "highest_NQR_line_MHz": 2.74}, "O3": {"Vzz_1e21_V_per_m2": 13.3, "asymmetry": 0.25, "isotope": "17O", "quadrupole_coupling_size_MHz": 8.25, "highest_NQR_line_MHz": 2.44}, "O4": {"Vzz_1e21_V_per_m2": 17.2, "asymmetry": 0.78, "isotope": "17O", "quadrupole_coupling_size_MHz": 10.6, "highest_NQR_line_MHz": 2.92}, "O5": {"Vzz_1e21_V_per_m2": 13.4, "asymmetry": 0.17, "isotope": "17O", "quadrupole_coupling_size_MHz": 8.32, "highest_NQR_line_MHz": 2.48}, "O6": {"Vzz_1e21_V_per_m2": -3.82, "asymmetry": 0.14, "isotope": "17O", "quadrupole_coupling_size_MHz": 2.37, "highest_NQR_line_MHz": 0.707}, "O7": {"Vzz_1e21_V_per_m2": -10.0, "asymmetry": 0.78, "isotope": "17O", "quadrupole_coupling_size_MHz": 6.2, "highest_NQR_line_MHz": 1.7}, "O8": {"Vzz_1e21_V_per_m2": 10.3, "asymmetry": 0.36, "isotope": "17O", "quadrupole_coupling_size_MHz": 6.39, "highest_NQR_line_MHz": 1.87}, "O9": {"Vzz_1e21_V_per_m2": -12.0, "asymmetry": 0.32, "isotope": "17O", "quadrupole_coupling_size_MHz": 7.45, "highest_NQR_line_MHz": 2.19}, "O10": {"Vzz_1e21_V_per_m2": 11.1, "asymmetry": 0.18, "isotope": "17O", "quadrupole_coupling_size_MHz": 6.85, "highest_NQR_line_MHz": 2.04}, "O11": {"Vzz_1e21_V_per_m2": 14.6, "asymmetry": 0.28, "isotope": "17O", "quadrupole_coupling_size_MHz": 9.02, "highest_NQR_line_MHz": 2.66}, "O12": {"Vzz_1e21_V_per_m2": 13.0, "asymmetry": 0.2, "isotope": "17O", "quadrupole_coupling_size_MHz": 8.03, "highest_NQR_line_MHz": 2.39}}}, "ground_state": {"method": "r²SCAN+rVV10", "program": "dft", "energy_above_hull_meV_per_atom": 50, "magnetic_order": "ferromagnetic", "kind_of_order_is_decided_in_this_method": false}, "notes_on_the_results": {"notes": ["By Löwdin's projections, V's d orbitals hold 3.19 electrons, and dxy + dx²−y² − (dxz + dyz)/2 − dz² is −0.41, with z along the axis of Vzz. These counts move charge from anions to cations, so they compare only between sites with like neighbours, and to about 0.03 electron. A positive imbalance makes Vzz more positive, but uneven p orbitals, which aren't counted, often outweigh it.", "Where the asymmetry is near 1, Vzz's sign and axis say little.", "The remaining notes are on the crystal's structure and ground state.", "The crystal's relaxation moved far from the starting structure.", "The magnetic order is undecided, since the lowest states are too close to rank with confidence.", "The gap depends on the order: in r²SCAN+rVV10 and on the same k-points, another state, with opposed spins and no net moment, has a gap that is 0.06 eV wider."]}, "run_times": {"this_property": ["r²SCAN+rVV10 single point with electric field gradients (32 atoms, 120 k-points, spin-polarised): 96 s on 16 vCPUs (AMD EPYC).", "r²SCAN+rVV10 single point (32 atoms, 120 k-points, spin-polarised): 1.9 min on 16 vCPUs (AMD EPYC).", "Together these used 56 vCPU-minutes."]}}